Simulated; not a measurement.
{"material": "amorphous Nb₃₉Ti₃₆Ba₂₅ oxide", "family": "optical oxide films and glasses", "design": {"base": "Ti", "second": "Ba", "second_percent": 25, "third": "Nb", "third_percent": 39, "fourth": null, "fourth_percent": 0}, "nominal_atomic_percent": {"Ba": 8.49, "Nb": 13.24, "O": 66.04, "Ti": 12.22}, "method": "One cell of this glass, which learned potentials quenched from the melt and DFT then relaxed. One cell's values scatter about the glass's. Springs kept the hot anions from pairing. So fast a quench leaves more disorder than a real glass has, and the composition may really crystallise or unmix. VASP then calculated the cells in r²SCAN+rVV10 at one k-point, without spin. A cell counts as relaxed if no force is over 0.15 eV/Å. A learned potential proposes how the ions follow a strain or a field, and directions in which it slides are pinned. That can leave one cell's modulus a fifth too high. The moduli are Voigt's averages, an upper bound. Neighbours are counted within 1.32 times the cation's usual distance to its three nearest anions, and their means are over the cations. The mean bond length averages each kind of bond's median. The formation energy is from the elements' crystals and molecules, whose runs had their own cutoff and k-meshes, with no correction. The electrons' responses are plain r²SCAN's. The spectrum is of independent electrons on a finer mesh, with the empty bands raised by HSE06's shift. Tauc's line is fitted where α is 30,000 to 200,000 per cm, and no gap is given where it ends well below the cells' lowest transitions. The index is at 633 nm, from ε∞ in a finite field, with that spectrum's dispersion.", "check_against_measurements": {"summary": "Against measurements on dense films and bulk glasses of oxides and oxynitrides, this method's mean error, and its root-mean-square error in a change, were: density 1% low and 5% (45 cases); Young's modulus 18% low and 21% (29 cases); index 1% high and 3% (34 cases); dielectric constant κ 3% low and 37% (76 cases); Tauc gap 13% low and 23% (31 cases, and 1 with no value). Over amorphous materials of all sorts, they were 1% high and 2% for 50 bond lengths, and 1% high and 13% for 53 coordination numbers. No formation energy or thermal conductivity was compared.", "properties": {"density": {"bar": "met", "least_change_taken_as_resolved": "12%"}, "Young's modulus": {"bar": "missed, with an error in a change of 21% (23% among films), against a bar of 11% and 64% for predicting no change", "least_change_taken_as_resolved": "26%"}, "refractive index": {"bar": "missed, with an error in a change of 4.1% among films, against a bar of 3.5% and 19% for predicting no change", "least_change_taken_as_resolved": "7%"}, "dielectric constant κ": {"bar": "missed, with an error in a change of 37% (45% among films), against a bar of 15% and 90% for predicting no change", "least_change_taken_as_resolved": "57%"}, "Tauc gap": {"bar": "missed, with an error in a change of 23%, against a bar of 9% and 39% for predicting no change", "least_change_taken_as_resolved": "26%"}, "mean bond length": {"bar": "missed, with an error in a change of 2.7% among films, against a bar of 2% and 22% for predicting no change", "least_change_taken_as_resolved": "4%"}, "mean coordination number": {"bar": "missed, with an error in a change of 13% (15% among films), against a bar of 10% and 69% for predicting no change", "least_change_taken_as_resolved": "17%"}}}, "atoms_in_the_cell": {"Ba": 9, "Nb": 12, "O": 65, "Ti": 13}, "density_g_per_cm3": 4.554, "youngs_modulus_gpa": 57.534, "mean_coordination": 6.235, "mean_bond_length_angstrom": 2.238, "formation_energy_ev_per_atom": -3.191, "bulk_modulus_gpa": 50.502, "shear_modulus_gpa": 21.958, "failures": [], "structure_from_the_learned_potential": {"cubic_cell_side_angstrom": 11.346, "positions_angstrom": {"Ba": [[6.453, 5.016, 9.895], [2.405, 9.954, 5.385], [3.748, 2.633, 3.503], [7.372, 9.134, 10.93], [4.583, 1.139, 7.782], [0.644, 3.994, 6.281], [8.77, 1.935, 7.626], [0.593, 9.206, 0.937], [1.454, 7.591, 8.273]], "Nb": [[7.453, 2.879, 4.503], [5.983, 10.906, 4.775], [3.605, 6.362, 3.627], [4.008, 4.588, 6.863], [6.429, 5.949, 2.191], [3.457, 3.344, 10.452], [5.26, 7.83, 7.942], [7.565, 0.83, 2.176], [10.528, 10.174, 8.049], [9.054, 6.865, 7.293], [3.537, 11.268, 0.531], [0.382, 4.777, 2.769]], "O": [[11.056, 5.613, 4.307], [11.207, 0.604, 7.941], [7.756, 9.44, 4.296], [10.748, 6.326, 7.104], [3.453, 5.234, 10.916], [9.155, 8.522, 8.278], [9.677, 4.931, 2.466], [9.173, 3.747, 5.189], [2.468, 1.999, 9.363], [9.473, 3.979, 10.795], [11.157, 3.187, 1.512], [6.156, 11.075, 2.855], [7.36, 4.693, 3.722], [6.641, 11.162, 6.64], [5.171, 3.104, 11.255], [4.905, 7.378, 9.739], [0.622, 6.047, 1.352], [8.449, 6.656, 5.416], [5.415, 5.988, 7.444], [2.655, 7.539, 4.545], [3.285, 2.973, 6.306], [7.891, 0.828, 4.582], [6.854, 2.11, 9.273], [10.715, 3.444, 8.327], [4.425, 0.451, 5.087], [9.474, 8.605, 1.077], [6.202, 9.445, 8.694], [2.947, 2.038, 0.723], [4.22, 5.112, 5.02], [7.996, 7.202, 3.075], [0.254, 9.342, 6.839], [4.847, 0.589, 10.644], [2.252, 4.988, 3.167], [3.358, 11.262, 2.302], [9.055, 2.269, 2.747], [1.792, 11.311, 11.103], [3.419, 7.198, 1.859], [10.369, 9.244, 3.806], [0.412, 5.617, 9.843], [2.192, 7.519, 10.845], [4.953, 4.94, 2.351], [6.997, 8.119, 6.731], [5.883, 7.133, 0.802], [7.596, 5.002, 1.008], [0.426, 0.745, 1.909], [7.678, 2.389, 0.765], [5.354, 9.189, 5.002], [3.74, 8.439, 7.252], [7.116, 0.11, 0.475], [4.35, 3.739, 8.766], [9.191, 10.434, 6.345], [4.045, 9.408, 0.251], [0.179, 9.889, 9.594], [0.676, 3.016, 3.818], [2.447, 10.976, 8.118], [8.912, 10.866, 2.523], [6.36, 2.27, 3.076], [2.509, 5.456, 7.296], [8.283, 5.644, 8.328], [1.485, 3.754, 11.061], [8.597, 10.88, 8.783], [5.586, 7.014, 3.775], [10.729, 0.695, 4.573], [11.326, 1.803, 10.434], [6.438, 2.92, 5.97]], "Ti": [[8.942, 3.722, 1.147], [6.365, 1.684, 10.87], [9.1, 5.341, 4.231], [9.429, 10.793, 4.604], [10.882, 1.795, 3.077], [1.605, 5.77, 11.167], [8.991, 8.811, 2.745], [7.602, 9.932, 7.592], [11.084, 3.76, 9.962], [1.363, 0.451, 9.166], [4.013, 7.596, 0.166], [1.024, 1.903, 0.531], [6.903, 7.902, 4.786]]}}, "structure_relaxed_by_dft": {"cubic_cell_side_angstrom": 11.353, "positions_angstrom": {"Ba": [[6.446, 5.035, 9.93], [2.449, 9.956, 5.403], [3.758, 2.647, 3.534], [7.347, 9.111, 10.932], [4.602, 1.134, 7.797], [0.63, 3.991, 6.281], [8.769, 1.959, 7.636], [0.582, 9.214, 0.912], [1.449, 7.589, 8.277]], "Nb": [[7.462, 2.884, 4.496], [6.008, 10.925, 4.78], [3.597, 6.356, 3.639], [3.997, 4.585, 6.89], [6.434, 5.943, 2.209], [3.466, 3.331, 10.475], [5.272, 7.838, 7.939], [7.569, 0.832, 2.163], [10.534, 10.183, 8.039], [9.039, 6.881, 7.298], [3.543, 11.279, 0.545], [0.379, 4.769, 2.757]], "O": [[11.068, 5.62, 4.307], [11.214, 0.611, 7.933], [7.776, 9.461, 4.304], [10.729, 6.324, 7.1], [3.465, 5.229, 10.926], [9.156, 8.539, 8.292], [9.675, 4.931, 2.479], [9.188, 3.734, 5.198], [2.459, 2.003, 9.394], [9.48, 4.006, 10.81], [11.146, 3.189, 1.504], [6.159, 11.087, 2.856], [7.377, 4.702, 3.74], [6.663, 11.191, 6.643], [5.192, 3.103, 11.27], [4.947, 7.398, 9.755], [0.62, 6.04, 1.341], [8.44, 6.657, 5.412], [5.405, 5.995, 7.448], [2.649, 7.538, 4.556], [3.276, 2.966, 6.324], [7.901, 0.823, 4.567], [6.844, 2.116, 9.266], [10.716, 3.455, 8.345], [4.45, 0.459, 5.09], [9.479, 8.608, 1.058], [6.201, 9.469, 8.689], [2.96, 2.033, 0.733], [4.193, 5.111, 5.041], [7.967, 7.239, 3.068], [0.247, 9.331, 6.838], [4.842, 0.604, 10.642], [2.244, 4.988, 3.156], [3.343, 11.261, 2.314], [9.055, 2.277, 2.748], [1.808, 11.319, 11.103], [3.436, 7.201, 1.863], [10.378, 9.241, 3.786], [0.432, 5.615, 9.845], [2.211, 7.519, 10.849], [4.949, 4.941, 2.376], [7.02, 8.124, 6.74], [5.893, 7.132, 0.819], [7.572, 4.964, 1.032], [0.419, 0.745, 1.891], [7.719, 2.357, 0.734], [5.378, 9.202, 5.016], [3.744, 8.456, 7.271], [7.107, 0.084, 0.475], [4.353, 3.74, 8.781], [9.2, 10.436, 6.344], [4.06, 9.423, 0.248], [0.19, 9.918, 9.588], [0.672, 3.016, 3.808], [2.439, 11.003, 8.094], [8.924, 10.871, 2.519], [6.374, 2.279, 3.058], [2.488, 5.441, 7.321], [8.275, 5.661, 8.34], [1.492, 3.752, 11.09], [8.609, 10.909, 8.784], [5.581, 7.002, 3.805], [10.732, 0.689, 4.558], [11.32, 1.809, 10.439], [6.43, 2.914, 5.953]], "Ti": [[8.951, 3.715, 1.158], [6.372, 1.679, 10.867], [9.131, 5.336, 4.256], [9.43, 10.791, 4.599], [10.886, 1.787, 3.068], [1.623, 5.77, 11.173], [8.991, 8.835, 2.723], [7.612, 9.955, 7.609], [11.09, 3.778, 9.979], [1.355, 0.447, 9.161], [4.027, 7.608, 0.172], [1.029, 1.903, 0.515], [6.912, 7.908, 4.775]]}}, "run_times": ["melt and quench on the learned potential PET-MAD-S 1.6 (with VASP's single points, to correct its pressure), 6 runs (97 to 103 atoms): 5,246 to 9,751 s each on 4 vCPUs (AMD EPYC, Intel Xeon).", "r²SCAN+rVV10 relaxation in VASP, 6 runs (97 to 103 atoms): 612 to 3,934 s each on 16 vCPUs (AMD EPYC, Intel Xeon).", "r²SCAN response to a field in VASP, 4 runs (97 to 103 atoms): 2,637 to 4,621 s each on 16 vCPUs (AMD EPYC).", "r²SCAN+rVV10 force constants in VASP, 4 runs (97 to 103 atoms): 1,378 to 1,878 s each on 16 vCPUs (AMD EPYC).", "r²SCAN+rVV10 elastic constants in VASP, 6 runs (97 to 103 atoms): 1,036 to 2,978 s each on 16 vCPUs (AMD EPYC, Intel Xeon).", "HSE06 levels in VASP, 4 runs (97 to 103 atoms): 359 to 623 s each on 16 vCPUs (AMD EPYC, Intel Xeon).", "r²SCAN optical spectrum in VASP, 4 runs (97 to 103 atoms): 1,091 to 2,087 s each on 16 vCPUs (AMD EPYC, Intel Xeon)."]}